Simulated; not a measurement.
{"formula": "CrCl2", "space_group": "Pnnm", "property": "surface energy and band edges", "of": {"face": "(1 0 0)", "termination": "Cl, with Cr at 1.35 Å beneath it as cut"}, "method": {"name": "r²SCAN+U (U = 1 eV on Cr) on a slab, with HSE06 for the band edges that are marked so", "program": "dft", "known_error": "Magnets with a gap are untested, and on ten faces of other crystals ionisation energies were on average 0.8 eV too low in r²SCAN and 0.4 eV off in HSE06, and up to 1.7 and 1.1 too low. No slab in those tests had a U."}, "notes": ["The slab was started in the crystal's magnetic order, and no other was tried at the face.", "The moments are sizes, for each element's outermost atoms, however deep those lie. Each is within a sphere whose radius is about 0.4 of its atom's shortest bond, so a change in that bond at the face changes the value by that alone.", "The cut breaks 8.6 Cr–Cl (2.94 Å) bonds per nm², for the two new faces together.", "In the slab's middle, the orbitals that have a U started from the crystal's own filling. Near its faces they went on from a thinner slab's, which had started from that too. The free atoms were slightly shaken. The outer ions' other fillings weren't searched, and one may lie lower.", "The slab is bare and stoichiometric. A learned potential (PET-OMat) chose its cut and starting positions, from which r²SCAN+U relaxed it, with its middle held. A reconstruction may have been missed.", "The remaining notes are on the crystal's structure and ground state.", "In our tests on five chlorides and bromides, the gap in r²SCAN with a U was up to 1.5 eV too narrow.", "r²SCAN+U can choose the wrong magnetic order, or give one to a crystal that really has none."], "caution": "Some of these results are doubtful; see the notes after them.", "structure": {"cell": {"a": 6.046, "b": 6.71, "c": 3.472}, "sites": [["Cr", "2a", 0, 0, 0], ["Cl", "4g", 0.2765, 0.3607, 0]], "relaxed_in": "r²SCAN+U (U = 1 eV on Cr)", "starting_structure": "a measured one from the Crystallography Open Database", "slab": {"atoms": 36, "thickness_A": 18.1, "surface_cell": {"a": 6.94, "b": 7.52, "gamma": 63.1}}}, "values": {"surface_energy_J_per_m2": 0.11, "ionisation_energy_eV": 6.42, "electron_affinity_eV": 4.52, "ionisation_energy_hse06_eV": 7.24, "electron_affinity_hse06_eV": 3.71, "gap_at_face_eV": 1.9, "tensile_surface_stress_averaged_over_directions_N_per_m": 0.2, "outer_atoms_move_out_from_slab_middle_A": {"Cl": -0.02}, "moment_within_spheres_of_topmost_atoms_μB": {"Cr": 3.41}, "their_moment_within_spheres_in_the_crystal_μB": {"Cr": 3.44}}, "ground_state": {"method": "r²SCAN+U", "program": "dft", "energy_above_hull_meV_per_atom": 0, "magnetic_order": "antiferromagnetic"}, "notes_on_the_results": {"notes": ["The face is weakly bound and r²SCAN+U lacks long-range dispersion forces, so its surface energy may be too low.", "In HSE06 the crystal and the slab may have their open shells in different states, so its band edges are less sure.", "The remaining notes are on the crystal's structure and ground state.", "The lowest calculated mixture of competing phases rests on the fitted energy of Cr, with which that metal's compounds are usually off by 0.1 eV for each of its atoms, and seldom by over 0.3. Alloys and other metal-rich compounds of Cr are left out in r²SCAN+U, and one of them might lower the mixture.", "In its magnetic order, a distortion strains the crystal by up to 0.6%, which is averaged out in the structure that is given."]}, "run_times": {"this_property": ["The learned potential PET-OMat, first guess at the structure, which DFT may not use (12 atoms): 8 s on 4 vCPUs (AMD EPYC).", "The learned potential PET-OMat, screening and relaxations of candidate slabs, 3 runs (at most 96 atoms): from 39 s (1 face) to 10 min (14 faces) on 16 vCPUs, summing to 12 min.", "r²SCAN+U relaxation in a fixed cell, 9 runs (spin-polarised): from 9 s (12 atoms, 36 k-points, 4 steps) to 70 s (60 atoms, 6 k-points, cell with vacuum, 6 steps) on 16 vCPUs, summing to 6.1 min.", "r²SCAN+U single point, 5 runs (spin-polarised): from 15 s (12 atoms, 36 k-points) to 50 s (24 atoms, 4 k-points, cell with vacuum) on 4 vCPUs (Intel Xeon), summing to 2.4 min.", "r²SCAN+U single point, 7 runs (spin-polarised, cell with vacuum): from 17 s (24 atoms, 12 k-points) to 80 s (60 atoms, 9 k-points) on 16 vCPUs, summing to 4.7 min.", "r²SCAN+U single point with band energies, 3 runs (spin-polarised, cell with vacuum): from 72 s (36 atoms, 12 k-points, bands at 20 k-points) to 3.9 min (60 atoms, 9 k-points, bands at 17 k-points) on 16 vCPUs (Intel Xeon), summing to 6.4 min.", "r²SCAN+U single point with band energies (12 atoms, 30 k-points, bands at 1 k-point, spin-polarised): 15 s on 4 vCPUs (Intel Xeon).", "HSE06 single point with band energies (12 atoms, 30 k-points, bands at 3 k-points, spin-polarised): 15 s on 16 vCPUs (AMD EPYC).", "HSE06 single point, 3 runs (4 k-points, spin-polarised, cell with vacuum): from 6.2 min (24 atoms) to 22 min (36 atoms) on 16 vCPUs, summing to 37 min.", "Together these used 18 vCPU-hours.", "These runs were for 3 cuts of its faces together."]}}